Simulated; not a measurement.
{"formula": "C20H12N4NiS8", "space_group": "P-1", "property": "magnetic ground state among collinear orders", "method": {"name": "r²SCAN+rVV10", "program": "dft", "known_error": "On metals of V to Ni other than oxides and halides in our tests, it told rightly whether a magnet has a net moment or is an antiferromagnet in 82 of 96, made strong magnets' net moments 14% too large on average, and gave moments to 13 of 22 that have no magnetic order. Its competing phases and elements may have used any of our builds. Put on one zero, their energies agreed within 0.13 meV per atom in nine of ten, but about one magnetic run in fifty ended in another state."}, "notes": ["The moments are spins alone, and a site's is that within a sphere whose radius is about 0.4 of its atom's shortest bond.", "A label such as S1 counts that element's sites, in the structure's order.", "Plain r²SCAN's moments in the antiferromagnetic metals that we tested were about right where the measured ones are large, but 1 to 2 μB too high where those are about 2 μB or less. Plain r²SCAN also gives moments, small or large, to many metals that have no magnetic order.", "Without a U, r²SCAN+rVV10 can turn an insulating salt or complex with moments into a metal."], "caution": "Some of these results are doubtful; see the notes after them.", "values": {"magnetic_order": "antiferromagnetic", "kind_of_order_is_decided_in_this_method": true, "net_moment_μB_per_formula_unit": 0.0, "site_moments_μB": {"Ni": [0.31, -0.31], "S1": [0.03, -0.03], "S2": [0.04, -0.04], "S3": [0.03, -0.03], "S4": [0.05, -0.05]}, "list_of_orders": [{"order": "the ground state's order (spins opposed in all of the Ni–Ni pairs at 5.79 Å, none at 7.65 Å and all at 13.15 Å)", "energy_meV_per_magnetic_atom": -6.0}, {"order": "spins opposed in all of the Ni–Ni pairs at 5.79 Å, none at 7.65 Å and none at 13.15 Å", "energy_meV_per_magnetic_atom": -5.7}, {"order": "parallel spins", "energy_meV_per_magnetic_atom": 0}, {"order": "spins opposed in none of the Ni–Ni pairs at 5.79 Å, none at 7.65 Å and all at 13.15 Å", "energy_meV_per_magnetic_atom": 0.1}]}, "structure": {"cell": {"a": 5.805, "b": 7.655, "c": 13.15, "alpha": 104.99, "beta": 97.08, "gamma": 95.77}, "sites": [["Ni", "1a", 0, 0, 0], ["C", "2i", 0.0501, 0.5304, 0.0533], ["C", "2i", 0.1082, 0.1077, 0.3495], ["C", "2i", 0.1196, 0.0955, 0.2415], ["C", "2i", 0.1316, 0.5968, 0.2558], ["C", "2i", 0.149, 0.621, 0.3729], ["C", "2i", 0.3147, 0.1755, 0.2116], ["C", "2i", 0.3238, 0.6782, 0.2286], ["C", "2i", 0.3944, 0.7343, 0.4175], ["C", "2i", 0.5083, 0.2769, 0.2864], ["C", "2i", 0.5057, 0.7738, 0.3226], ["N", "2i", 0.1064, 0.12, 0.4391], ["N", "2i", 0.3302, 0.6375, 0.6545], ["H", "2i", 0.0098, 0.6924, 0.4061], ["H", "2i", 0.1314, 0.49, 0.3919], ["H", "2i", 0.3275, 0.2799, 0.684], ["H", "2i", 0.3773, 0.8612, 0.4752], ["H", "2i", 0.4578, 0.08, 0.6704], ["H", "2i", 0.5058, 0.6592, 0.458], ["S", "2i", 0.0908, 0.5161, 0.846], ["S", "2i", 0.1129, 0.0199, 0.854], ["S", "2i", 0.326, 0.657, 0.0954], ["S", "2i", 0.3277, 0.1552, 0.0795]], "relaxed_in": "r²SCAN+rVV10", "starting_structure": "a measured one from the Crystallography Open Database"}, "ground_state": {"method": "r²SCAN+rVV10", "program": "dft", "energy_above_hull_meV_per_atom": 320}, "notes_on_the_results": {"notes": ["By their coarse meshes of k-points, the list's energies can be several meV off.", "Its volume ends 6% smaller than in the measured structure from which it began. The calculation leaves out thermal and zero-point expansion.", "Spins are opposed in all of the Ni–Ni pairs at 5.81 Å and in none at 7.65 Å. The spins form alternating (1 0 −1) layers, 5.5 Å apart.", "This is the lowest state found from nine collinear starts. The list's distances and energies, per Ni, are from rougher runs with fewer k-points, on the structure relaxed from parallel spins. With the two compared states relaxed and with the full k-points, this state lies 7.6 meV per Ni below parallel spins. The list leaves out further states, from +0.8 up."]}}